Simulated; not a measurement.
{"formula": "Ba2PtUS6", "space_group": "I4/m", "property": "effective masses", "method": {"name": "r²SCAN+rVV10 without spin–orbit coupling or phonons, as the bare bands' conductivity masses, averaged over each edge's carriers at 300 K", "program": "The DFT code and BoltzTraP2 26.3.1"}, "notes": ["A carrier's mass is the harmonic mean over directions.", "The distance to the next band is the least at one k-point, among the states within 0.1 eV of the edge.", "A density-of-states mass gives the effective density of states at 300 K, and can lie under the conductivity mass where a band isn't parabolic.", "Values are capped at 50 mₑ. A heavier mass is only rough, and the interpolation's noise can make it far too light.", "In reality an actinide's 5f bands are much changed by spin–orbit coupling and by correlation, which are left out, so the figures for any edge that is made of them are only a rough guide.", "Coordinates of k are in the reciprocal axes of the conventional cell.", "The remaining notes are on the crystal's structure and ground state.", "With spin–orbit coupling a gap in r²SCAN+rVV10 is usually too narrow, so it needn't be nearer the real one than the gap without."], "caution": "Some of these results are doubtful; see the notes after them.", "structure": {"cell": {"a": 6.625, "c": 11.276}, "sites": [["Ba", "4d", 0, 0.5, 0.25], ["Pt", "2a", 0, 0, 0], ["U", "2b", 0, 0, 0.5], ["S", "4e", 0, 0, 0.2747], ["S", "8h", 0.171, 0.3049, 0]], "relaxed_in": "r²SCAN+rVV10", "starting_structure": "a calculated one from the Alexandria database"}, "values": {"electron_mass_mₑ": "over 50", "electron_masses_by_direction_mₑ": {"in the ab plane": 48, "along c": "over 50"}, "electron_density_of_states_mass_mₑ": 23, "effective_density_of_conduction_states_at_300_K_per_cm3": 2.7e+21, "conduction_bottom_at": "zone-boundary point k = (0.5, 0.5, 0.5)", "distance_to_the_next_conduction_band_eV": 0.12, "hole_mass_mₑ": 1.4, "hole_masses_by_direction_mₑ": {"in the ab plane": 15, "along c": 0.49}, "hole_density_of_states_mass_mₑ": 7.9, "effective_density_of_valence_states_at_300_K_per_cm3": 5.6e+20, "valence_top_at": "zone-boundary point k = (0.5, 0, 0.5)", "distance_to_the_next_valence_band_eV": 0.08}, "ground_state": {"method": "r²SCAN+rVV10", "program": "dft", "energy_above_hull_meV_per_atom": 67, "magnetic_order": "none"}, "notes_on_the_results": {"notes": ["Electrons, whose edge lies at the zone-boundary point k = (0.5, 0.5, 0.5): 48.1 mₑ in the ab plane and 220 along c, with a harmonic mean of 65. Their density-of-states mass, with all bands and valleys, is 22.7 mₑ. At the edge's own wavevector, the next band lies 0.30 eV higher. Among the states within 0.1 eV of the edge, that vertical distance falls to about 0.12 eV.", "HSE06 puts the conduction bottom at zone-boundary point k = (0, 0, 1), so the electrons' masses may differ from these.", "The gap of these bands, 0.84 eV, is well under HSE06's with spin–orbit coupling, 1.56, so their edges may be other states than the real ones, or have other shapes.", "The remaining notes are on the crystal's structure and ground state.", "At its size, the gap in r²SCAN+rVV10 is typically 20 to 40% too narrow, by our tests, and can be under half the real one."], "on_the_method": {"known_error": "We have no test on bands as narrow as its electrons', whose masses depend strongly on the functional, and whose real carriers often hop as small polarons."}}, "run_times": {"this_property": ["r²SCAN+rVV10 single point with band energies, 2 runs (10 atoms, 5×5×5 k-mesh): 15 s (bands at 4 k-points) and 23 s (bands at 34 k-points) on 4 vCPUs (Intel Xeon).", "r²SCAN+rVV10 single point with band energies, 4 runs (10 atoms, 5×5×5 k-mesh): from 13 s (bands at 261 k-points) to 27 s (bands at 237 k-points) on 16 vCPUs (Intel Xeon), summing to 75 s.", "BoltzTraP2, band interpolation and Boltzmann transport (10 atoms, 8 bands, 496 irreducible k-points): 15 s on 4 vCPUs (AMD EPYC).", "Together these used 24 vCPU-minutes."]}}